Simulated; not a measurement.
{"formula": "LiTl2BSe4", "space_group": "I-4", "property": "electric field gradients and quadrupole couplings", "method": {"name": "r²SCAN+rVV10", "program": "dft", "known_error": "In our tests on 74 crystals, 83 quadrupole couplings of various elements lay typically 10% from the measured ones, and within 25% four times in five, though small ones can be far off."}, "notes": ["The gradients are for atoms at rest. Vzz is the tensor's principal value of largest size. A coupling is the size of eQVzz/h, for the isotope's tabulated quadrupole moment Q (Stone, IAEA, INDC(NDS)-0833, 2021). A site's number counts its element's sites in the structure's order.", "Spin–orbit coupling is left out, which can move the gradients at and beside Tl. In our tests it moved some heavy elements' by next to nothing, and Bi's in Bi₂Se₃ by over half.", "We haven't compared a gradient at Tl1 and Tl2 with measurement, so the known error doesn't cover it.", "The remaining notes are on the crystal's structure and ground state.", "Without spin–orbit coupling, a narrow gap in r²SCAN+rVV10 of a compound of Sb, Te, Hg or Tl can be too wide as well as too narrow."], "structure": {"cell": {"a": 6.763, "c": 8.32}, "sites": [["Li", "2a", 0, 0, 0], ["Tl", "2b", 0, 0, 0.5], ["Tl", "2c", 0, 0.5, 0.25], ["B", "2d", 0, 0.5, 0.75], ["Se", "8g", 0.1763, 0.311, 0.8801]], "relaxed_in": "r²SCAN+rVV10", "starting_structure": "a calculated one from the Alexandria database"}, "values": {"sites": {"Li": {"Vzz_1e21_V_per_m2": 0.126, "asymmetry": 0.0, "isotope": "7Li", "quadrupole_coupling_size_MHz": 0.122, "highest_NQR_line_MHz": 0.061}, "Tl1": {"Vzz_1e21_V_per_m2": 29.6, "asymmetry": 0.0}, "Tl2": {"Vzz_1e21_V_per_m2": 7.21, "asymmetry": 0.0}, "B": {"Vzz_1e21_V_per_m2": 0.08, "asymmetry": 0.0, "Vzz_axis": "along c", "isotope": "11B", "quadrupole_coupling_size_MHz": 0.078, "highest_NQR_line_MHz": 0.039}, "Se": {"Vzz_1e21_V_per_m2": -25.7, "asymmetry": 0.79}}}, "ground_state": {"method": "r²SCAN+rVV10", "program": "dft", "energy_above_hull_meV_per_atom": 51, "magnetic_order": "none"}, "notes_on_the_results": {"notes": ["By Löwdin's projections, B's p orbital along the axis of Vzz holds 0.78 electrons, and the two across it 0.79 each on average. These counts move charge from anions to cations, so they compare only between sites with like neighbours, and to about 0.03 electron. In our tests an imbalance of under 0.2 electron followed the gradient poorly."]}, "run_times": {"this_property": ["r²SCAN+rVV10 single point with electric field gradients (8 atoms, 192 k-points): 12 s on 4 vCPUs (AMD EPYC).", "r²SCAN+rVV10 single point (8 atoms, 192 k-points): 14 s on 4 vCPUs (AMD EPYC).", "Together these used 1.7 vCPU-minutes."]}}